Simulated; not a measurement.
{"formula": "Ba2CuTi2F14", "space_group": "C2/c", "property": "orbital make-up of the electronic states", "method": {"name": "r²SCAN+U (U = 3 eV on Cu and 1.4 eV on Ti), with Löwdin's projections of the states", "program": "our DFT code", "known_error": "In our tests on eleven compounds of Cr to Ni, VASP's U, which acts on other orbitals than our DFT code's, gave the d states 1 to 9 points more of the valence edge, in one made the lowest empty state another band's, and moved the d states' centre up by up to 0.4 eV and the anion's p down by up to 0.6 in the five where those were compared, while another choice of orbitals often changes a share by 10 to 60% of itself."}, "notes": ["Our DFT code projects the states on free atoms' orbitals, made orthogonal by Löwdin's method, and our own script averages over energy, so counts and shares are approximate.", "A shell's centre is the mean energy of the middle 80% of its filled states, over all its element's atoms, and its marks are the means around their 10% and 90% points. Its count includes its share of the bonds, so a formally empty shell has one too.", "What a shell has below the lowest energy that is counted, as in the 2s bands of N, O and F, is left out, so its count can be short.", "Energies are from the valence-band top, and states are counted down to −12 eV, or −17 for Ba 5p. A shell may have gaps between its marks, so its centre is a mean and needn't be a level. Weight in a distant band can pull a mark far out, and the centre too.", "The U lowers the filled states of the shell that it acts on and raises the empty ones, so these figures depend on its size.", "The shares of the highest filled and the lowest empty state are means over any states that are degenerate with them. Those within 0.3 eV can differ, since a flatter band nearby can outweigh that state.", "The rest of the states lies in shells that aren't named, such as most elements' outer s, or in no orbital, as between the atoms. Most metals' empty p shells aren't projected on, so their neighbours' counts and shares take in part of that weight.", "The empty d shell of Ba is projected on for the shares, and not for the counts.", "The d shell of Ba is wide enough to take in part of the neighbours' states, so its weight in the filled states can be too high.", "These states are calculated without spin–orbit coupling, which would split Ba 5p.", "The remaining notes are on the crystal's structure and ground state.", "In our tests on five chlorides and bromides, the gap in r²SCAN with a U was up to 1.5 eV too narrow. We have tested no fluoride, whose gap may be several eV too narrow.", "r²SCAN+U can choose the wrong magnetic order, or give one to a crystal that really has none."], "caution": "The crystal's structure or ground state is in some doubt; see the notes after the results.", "structure": {"cell": {"a": 14.078, "b": 5.205, "c": 15.078, "beta": 92.63}, "sites": [["Ba", "8f", 0.1841, 0.4527, 0.1165], ["Cu", "4a", 0, 0, 0], ["Ti", "8f", 0.118, 0.4897, 0.3706], ["F", "8f", -0.0053, 0.4467, 0.8387], ["F", "8f", 0.0702, 0.0603, 0.103], ["F", "8f", 0.077, 0.3262, 0.4773], ["F", "8f", 0.1377, 0.1996, 0.307], ["F", "8f", 0.1277, 0.202, 0.94], ["F", "8f", 0.1778, 0.3269, 0.7817], ["F", "8f", 0.2416, 0.4361, 0.4277]], "relaxed_in": "r²SCAN+U (U = 3 eV on Cu and 1.4 eV on Ti)", "starting_structure": "a calculated one from the Materials Project"}, "values": {"filled_shells": {"Ba 5p": {"electrons_per_atom": 6.0, "centre_eV": -9.51, "lower_mark_eV": -9.6, "upper_mark_eV": -8.6}, "Cu 3d": {"electrons_per_atom": 9.1, "centre_eV": -2.07, "lower_mark_eV": -4.4, "upper_mark_eV": -0.1}, "Ti 3d": {"electrons_per_atom": 1.7, "centre_eV": -3.96, "lower_mark_eV": -4.5, "upper_mark_eV": -2.9}, "F 2p": {"electrons_per_atom": 5.6, "centre_eV": -2.68, "lower_mark_eV": -4.3, "upper_mark_eV": -1.0}}, "shares_within_0.3_eV_of_the_valence_band_top_percent": {"F 2p": 66, "Cu 3d": 30, "Ba 5d": 1, "the rest": 2}, "shares_within_0.3_eV_of_the_conduction_band_bottom_percent": {"Cu 3d": 59, "Ti 3d": 20, "F 2p": 14, "Ba 5d": 1, "the rest": 7}, "shares_of_the_highest_filled_state_percent": {"F 2p": 70, "Cu 3d": 28, "Ba 5d": 1, "the rest": 1}, "shares_of_the_lowest_empty_state_percent": {"Cu 3d": 57, "Ti 3d": 23, "F 2p": 13, "Ba 5d": 1, "the rest": 7}, "other_spins_edge_below_the_valence_band_top_eV": 0.01, "other_spins_edge_above_the_conduction_band_bottom_eV": 0.44, "top_and_bottom_have_opposite_spins": false}, "ground_state": {"method": "r²SCAN+U", "program": "our DFT code", "energy_above_hull_meV_per_atom": 56, "magnetic_order": "ferromagnetic", "kind_of_order_is_decided_in_this_method": false}, "notes_on_the_results": {"notes": ["The highest energy at which Ba 5p holds most of the states is −9.32 eV, and the next band begins 3.95 eV above that.", "The remaining notes are on the crystal's structure and ground state.", "The magnetic order is undecided, since the lowest states are too close to rank with confidence.", "The electrons with a U may settle in several states, and this is the lowest that a search found in this cell."]}, "run_times": {"this_property": ["Our DFT code, r²SCAN+U single point with density of states, 2 runs (38 atoms, 75 k-points, 576-point k-mesh for the density of states, spin-polarised): 6.5 to 6.8 min each on 16 vCPUs (AMD EPYC).", "Of these, the runs added for the analysis of the shells (methods run: r²SCAN+U) used 1.7 vCPU-hours.", "Of these, the runs added for the analysis of the band edges (methods run: r²SCAN+U) used 1.8 vCPU-hours.", "A calculation may also rest on runs that weren't added for it."]}}